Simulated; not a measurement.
{"formula": "Ti7WN8", "space_group": "Fm-3m", "property": "surface energy and work function", "of": {"face": "(1 1 1)", "terminations": ["half a plane of Ti, with 4 N at 1.21 Å beneath it as cut", "half a plane of Ti, with 4 N at 1.21 Å beneath it as cut"]}, "method": {"name": "r²SCAN on a slab", "program": "dft", "known_error": "In our r²SCAN tests, work functions were 0.2 eV too low on average and up to 0.7 (37 faces of 16 crystals), and five elements' mean surface energies within 21% of measurement; compounds' are untested."}, "notes": ["The surface stress is rough: in our test on one face of a metal, it went from 0.8 to 1.9 N/m with the mesh and the thickness.", "The cut leaves half of one plane on each side, and a face that ends in a whole plane can have very different values.", "The slab's two sides end in the same planes, but their atoms may lie differently, so its energy and stress are their means, and any pair of numbers has one for each.", "The slab is bare and stoichiometric. A learned potential (PET-OMat) chose its cut and starting positions, from which r²SCAN relaxed it, with its middle held. A reconstruction may have been missed, and no other thickness was tried.", "The values leave out spin–orbit coupling."], "values": {"mean_surface_energy_J_per_m2": 2.99, "work_function_eV": [3.77, 3.77], "mean_tensile_surface_stress_averaged_over_directions_N_per_m": -0.3, "outer_atoms_move_out_from_slab_middle_A": [{"Ti": -0.33}, {"Ti": -0.32}]}, "structure": {"cell": {"a": 8.484}, "sites": [["Ti", "4a", 0, 0, 0], ["Ti", "24d", 0, 0.25, 0.25], ["W", "4b", 0.5, 0.5, 0.5], ["N", "8c", 0.25, 0.25, 0.25], ["N", "24e", 0.247, 0, 0]], "relaxed_in": "r²SCAN", "starting_structure": "an ordered model of a disordered alloy, made by putting other elements into a structure from the Materials Project or the Crystallography Open Database and relaxing it with the learned potential PET-OMat", "slab": {"atoms": 48, "thickness_A": 14.7, "surface_cell": {"a": 6.0, "b": 6.0, "gamma": 120.0}}}, "ground_state": {"method": "r²SCAN", "program": "dft", "energy_above_hull_meV_per_atom": 53, "magnetic_order": "none"}, "notes_on_the_results": {"notes": ["The cut breaks 54.5 Ti–Ti (3.00 Å), 38.5 Ti–N (2.10 to 2.12 Å) and 9.6 Ti–W (3.00 Å) bonds per nm², for the two new faces together."]}, "run_times": {"this_property": ["The learned potential PET-OMat, first guess at the structure, which DFT may not use (16 atoms): 10 s on 4 vCPUs (AMD EPYC).", "The learned potential PET-OMat, screening and relaxations of candidate slabs, 4 runs: from 40 s (at most 112 atoms, 1 face) to 92 s (at most 112 atoms, 7 faces) on 16 vCPUs, summing to 4.0 min.", "r²SCAN relaxation in a fixed cell, 3 runs (cell with vacuum): from 28 s to 89 s (both of those: 48 atoms, 49 k-points, 6 steps) on 16 vCPUs (AMD EPYC), summing to 3.2 min.", "r²SCAN single point, 4 runs: from 29 s to 2.0 min (both of those: 48 atoms, 100 k-points, cell with vacuum) on 16 vCPUs (AMD EPYC), summing to 4.1 min.", "r²SCAN single point, 2 runs (16 atoms): 82 s (1,400 k-points) and 2.6 min (1,540 k-points) on 4 vCPUs (AMD EPYC).", "Together these used 3.3 vCPU-hours.", "These runs were for 3 cuts of its faces together."]}}